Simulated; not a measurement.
{"formula": "K2ScInI6", "space_group": "R3", "property": "electric field gradients and quadrupole couplings", "method": {"name": "r²SCAN+rVV10", "program": "dft", "known_error": "In our tests on 74 crystals, 83 quadrupole couplings of various elements lay typically 10% from the measured ones, and within 25% four times in five, though small ones can be far off."}, "notes": ["The gradients are for atoms at rest. Vzz is the tensor's principal value of largest size. A coupling is the size of eQVzz/h, for the isotope's tabulated quadrupole moment Q (Stone, IAEA, INDC(NDS)-0833, 2021). A site's number counts its element's sites in the structure's order.", "Spin–orbit coupling is left out, which can move the gradients at and beside In and I. In our tests it moved some heavy elements' by next to nothing, and Bi's in Bi₂Se₃ by over half.", "The remaining notes are on the crystal's structure and ground state.", "The gap of a halide in r²SCAN+rVV10 is typically 25 to 35% too narrow, by our tests."], "structure": {"cell": {"a": 8.472, "c": 20.693}, "sites": [["K", "3a", 0, 0, 0], ["K", "3a", 0, 0, 0.4832], ["Sc", "3a", 0, 0, 0.6987], ["In", "3a", 0, 0, 0.2058], ["I", "9b", 0.0301, 0.4129, 0.4439], ["I", "9b", 0.0752, 0.7015, 0.2823]], "relaxed_in": "r²SCAN+rVV10", "starting_structure": "a calculated one from the Alexandria database"}, "values": {"sites": {"K1": {"Vzz_1e21_V_per_m2": 0.88, "asymmetry": 0.0, "isotope": "39K", "quadrupole_coupling_size_MHz": 1.28, "highest_NQR_line_MHz": 0.638}, "K2": {"Vzz_1e21_V_per_m2": 0.69, "asymmetry": 0.0, "isotope": "39K", "quadrupole_coupling_size_MHz": 1.01, "highest_NQR_line_MHz": 0.504}, "Sc": {"Vzz_1e21_V_per_m2": 0.09, "asymmetry": 0.0, "isotope": "45Sc", "quadrupole_coupling_size_MHz": 0.478, "highest_NQR_line_MHz": 0.102}, "In": {"Vzz_1e21_V_per_m2": 0.96, "asymmetry": 0.0, "isotope": "115In", "quadrupole_coupling_size_MHz": 18.0, "highest_NQR_line_MHz": 3.0}, "I1": {"Vzz_1e21_V_per_m2": 22.2, "asymmetry": 0.21, "Vzz_axis": "towards a neighbouring Sc", "isotope": "127I", "quadrupole_coupling_size_MHz": 369, "highest_NQR_line_MHz": 110}, "I2": {"Vzz_1e21_V_per_m2": 22.5, "asymmetry": 0.12, "Vzz_axis": "towards a neighbouring Sc", "isotope": "127I", "quadrupole_coupling_size_MHz": 374, "highest_NQR_line_MHz": 112}}}, "ground_state": {"method": "r²SCAN+rVV10", "program": "dft", "energy_above_hull_meV_per_atom": 47, "magnetic_order": "none"}, "notes_on_the_results": {"notes": ["By Löwdin's projections, I1's p orbital along the axis of Vzz holds 1.70 electrons, and the two across it 1.89 each on average; I2's p orbital along the axis of Vzz holds 1.69 electrons, and the two across it 1.88 each on average. These counts move charge from anions to cations, so they compare only between sites with like neighbours, and to about 0.03 electron. In our tests an imbalance of under 0.2 electron followed the gradient poorly."]}, "run_times": {"this_property": ["r²SCAN+rVV10 single point with electric field gradients (10 atoms, 98 k-points): 32 s on 4 vCPUs (Intel Xeon).", "r²SCAN+rVV10 single point (10 atoms, 98 k-points): 84 s on 4 vCPUs (Intel Xeon).", "Together these used 7.7 vCPU-minutes."]}}